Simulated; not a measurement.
{"formula": "Ti5Ir3", "space_group": "P6_3/mcm", "property": "orbital make-up of the electronic states", "method": {"name": "r²SCAN, with Löwdin's projections of the states", "program": "our DFT code", "known_error": "In our tests on 61 crystals, our DFT code and VASP agreed within 0.05 eV on a centre and 1 point on a share nine times in ten, but another choice of orbitals often changes a share by 10 to 60% of itself, and typically moves a centre by 0.1 eV, or by 0.3 for an early metal's d and 0.7 for a metal's p."}, "notes": ["Our DFT code projects the states on free atoms' orbitals, made orthogonal by Löwdin's method, and our own script averages over energy, so counts and shares are approximate.", "A shell's centre is the mean energy of the middle 80% of its filled states, over all its element's atoms, and its marks are the means around their 10% and 90% points. Its count includes its share of the bonds, so a formally empty shell has one too.", "Energies are from the Fermi level, and states are counted down to −12 eV, or −17 for Ti 3d. A shell may have gaps between its marks, so its centre is a mean and needn't be a level. Weight in a distant band can pull a mark far out, and the centre too.", "Densities of states are of both spins, and are converged to about 5%, except beside narrow peaks and in dips. Those at the Fermi level are averaged over about 0.1 eV, so beside a steep edge they take in its tail.", "The rest of the states lies in shells that aren't named, such as most elements' outer s, or in no orbital, as between the atoms. Most metals' empty p shells aren't projected on, so their neighbours' counts and shares take in part of that weight.", "These states are calculated without spin–orbit coupling, which would split Ir 5d."], "caution": "The crystal's structure or ground state is in some doubt; see the notes after the results.", "values": {"filled_shells": {"Ti 3d": {"electrons_per_atom": 2.9, "centre_eV": -2.05, "lower_mark_eV": -4.7, "upper_mark_eV": -0.2}, "Ir 5d": {"electrons_per_atom": 8.0, "centre_eV": -3.46, "lower_mark_eV": -4.8, "upper_mark_eV": -1.8}}, "states_at_the_fermi_level_per_eV_per_atom": 1.08, "mean_states_per_eV_per_atom_in_ranges_from_the_fermi_level": {"−1.5 to 0 eV": 0.87, "−0.3 to 0 eV": 1.11, "0 to 0.3 eV": 1.1, "0 to 1.5 eV": 1.14}, "shares_at_the_fermi_level_percent": {"Ti 3d": 76, "Ir 5d": 8, "the rest": 16}, "states_at_the_fermi_level_per_eV_per_atom_of_its_element": {"Ti 3d": 1.31, "Ir 5d": 0.23}}, "structure": {"cell": {"a": 7.581, "c": 5.087}, "sites": [["Ti", "4d", "1/3", "2/3", 0], ["Ti", "6g", 0.2374, 0, 0.25], ["Ir", "6g", 0.6011, 0, 0.25]], "relaxed_in": "r²SCAN", "starting_structure": "a guess, made by putting other elements into another crystal's structure, and relaxing or resizing it with learned potentials"}, "ground_state": {"method": "r²SCAN", "program": "our DFT code", "energy_above_hull_meV_per_atom": 56, "magnetic_order": "ferromagnetic", "kind_of_order_is_decided_in_this_method": false}, "notes_on_the_results": {"notes": ["Within 1.5 eV of the Fermi level the density of states, per eV and atom and averaged over about 0.1 eV, is highest (1.61) at +1.05 eV. Within 1.5 eV of the Fermi level it is lowest (0.40) at the lower end of that range.", "The remaining notes are on the crystal's structure and ground state.", "Another structure of this formula, one from Alexandria in space group P4/mmm, lies 39 meV per atom below the crystal.", "The magnetic order is undecided, since the lowest states are too close to rank with confidence. DFT often gives a metal weak moments that the real one lacks, so this one's may not be real."]}, "run_times": {"this_property": ["Our DFT code, r²SCAN single point with density of states (16 atoms, 252 k-points, 1,300-point k-mesh for the density of states, spin-polarised): 2.0 min on 16 vCPUs (Intel Xeon)."]}}